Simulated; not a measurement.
{"formula": "CaF2", "space_group": "Fm-3m", "property": "a dopant's or impurity's charge states, levels and formation energy", "of": {"defect": "Cu on Ca's site"}, "series": ["Guests on Ca's site in CaF2 (Fm-3m)", "Cu on Ca's site in different crystals"], "results": {"r²SCAN": {"method": {"name": "r²SCAN supercell at one k-point, searched from several starting structures in PBEsol, corrected for its size, and set against HSE06's band edges", "program": "VASP 6.6.1 for the supercells and the alignment of the band edges, and our DFT code for the host's permittivities, gap in HSE06 and competing phases, with our own scripts for the search, the relaxations and the size correction", "known_error": "As it's run here, against 45 measured levels of 3d metals on a site (19 in Si or Ge), this method was 0.21 eV off on average, or 17% of the gap (101% at worst), and mostly too high, where guessing mid-gap is 24% off. Any that it didn't find in the gap (8) count as at its edge. That missed our pass mark, since it often mistook the change from one guest to another. As it's run here, 30 levels of 3d metals were 0.19 eV from measured ones on average, or 22% of their mean depth, and mostly too high. Any that it didn't find in the gap (1) count as at its edge. The tests of the method as it's run here weren't blind: the calculation, and our rules for which values count, were refined after results on those cases had been seen, though nothing was fitted to them. With earlier builds and no larger supercell, a blind test passed our mark on 28 levels of Ti to Cu, nearly all in tetrahedral semiconductors, whose depths were 0.18 eV from measured ones on average (21% of the mean depth), though both in gaps of over 3.5 eV were 0.8 eV too high. Formation energies were checked only for 8 interstitial 3d metals in Si, and were 0.43 eV (16%) from measured ones on average, and mostly too low.", "formation_energies": "They are VASP's, and aren't shifted to our DFT code's, since no repeat in that code gave one. Only one of the host's elements is set by our DFT code's formation energy of the host. VASP's PAW files here are lighter, and on 247 binary compounds such files' formation energies differed from our DFT code's by 2% on average, but by up to 0.6 eV an ion in oxides."}, "values": {"stable_charges": null, "transition_levels": null, "formation_energy_with_fermi_level_at_valence_band_top_eV": null, "formation_energy_with_fermi_level_in_mid_gap_eV": null}}, "HSE06": {"method": {"name": "HSE06 supercell at one k-point, with the atoms relaxed from where r²SCAN left them after a search in PBEsol, and also from where the other hybrid did, and corrected for its size", "program": "Our DFT code, after the semilocal runs in VASP 6.6.1, with our own scripts for the search, the relaxations and the size correction", "known_error": "As it's run here, against 45 measured levels of 3d metals on a site (19 in Si or Ge), this method was 0.18 eV off on average, or 16% of the gap (101% at worst), where guessing mid-gap is 24% off. Any that it didn't find in the gap (7) count as at its edge. That missed our pass mark, since it often mistook the change from one guest to another. As it's run here, 30 levels of 3d metals were 0.18 eV from measured ones on average, or 21% of their mean depth. Any that it didn't find in the gap (5) count as at its edge. The tests of the method as it's run here weren't blind: the calculation, and our rules for which values count, were refined after results on those cases had been seen, though nothing was fitted to them."}, "values": {"stable_charges": null, "transition_levels": null}}, "DD-RSH-CAM": {"method": {"name": "DD-RSH-CAM supercell at one k-point, with the atoms relaxed from where r²SCAN left them after a search in PBEsol, and also from where the other hybrid did, and corrected for its size", "program": "Our DFT code, after the semilocal runs in VASP 6.6.1, with our own scripts for the search, the relaxations and the size correction", "known_error": "As it's run here, against 42 measured levels of 3d metals on a site (19 in Si or Ge), this method was 0.23 eV off on average, or 19% of the gap (89% at worst), where guessing mid-gap is 24% off. Any that it didn't find in the gap (7) count as at its edge. That missed our pass mark, since it often mistook the change from one guest to another. It gave no value for 3 more. As it's run here, 27 levels of 3d metals were 0.44 eV from measured ones on average, or 51% of their mean depth. We count that as a miss. Any that it didn't find in the gap (7) count as at its edge. It gave no value for 3 more, which may be the harder ones. The tests of the method as it's run here weren't blind: the calculation, and our rules for which values count, were refined after results on those cases had been seen, though nothing was fitted to them."}, "values": {"stable_charges": null, "transition_levels": null}}}, "explaining_quantities": {"about": "These are for the first supercell, and the charges that came out stable, except those whose energy is only an estimate. Each functional relaxes from the last one's structure, and stops once it's predicted to gain under 8 meV more (16 in r²SCAN, after its first step), so distances may be a few hundredths of an Å off its own minimum, or still the last one's. One k-point can split bonds that should be equal, by as much as 6% for a soft centre in a narrow gap, and so a splitting of that size doesn't show a real distortion. A guest's move off its site may be false too. Orbitals are Kohn–Sham ones at the supercell's one k-point, which misses the band edges, and count from that functional's own valence-band top with no correction for the cell's charge, so they aren't transition levels. The nearest atoms needn't all be bonded.", "host_band_edges_on_r²SCAN's_structure_with_the_mean_potentials_aligned": {"r²SCAN": {"valence_band_top_eV": 0.0, "conduction_band_bottom_eV": 8.04}, "HSE06": {"valence_band_top_eV": -1.04, "conduction_band_bottom_eV": 8.41}}, "r²SCAN": {"moments_and_shares": "within VASP's atomic spheres", "nearest_atoms_of_the_replaced_atom_Å": {"F": [2.35, 2.35, 2.35, 2.35, 2.35, 2.35, 2.35, 2.35]}, "by_charge": {"+3": {"is_settled": false, "nearest_atoms_Å": {"F": [1.87, 1.88, 1.89, 1.9, 1.91, 1.91, 2.97, 3.01]}, "guest_off_its_site_Å": 0.44, "largest_move_of_a_host_atom_Å": 1.29, "the_cell's_moment_μB": 4, "moment_on_the_guest_μB": 1.17, "highest_filled_orbital": {"eV": -0.2, "percent_on_the_guest": 1}, "lowest_empty_orbital": {"eV": 1.24, "percent_on_the_guest": 3}}, "+2": {"is_settled": false, "nearest_atoms_Å": {"F": [1.91, 1.93, 1.94, 1.94, 1.96, 1.98, 2.89, 3.01]}, "guest_off_its_site_Å": 0.48, "largest_move_of_a_host_atom_Å": 1.15, "the_cell's_moment_μB": 3, "moment_on_the_guest_μB": 1.13, "highest_filled_orbital": {"eV": 0.08, "percent_on_the_guest": 0}, "lowest_empty_orbital": {"eV": 1.16, "percent_on_the_guest": 60}}, "+1": {"is_settled": false, "nearest_atoms_Å": {"F": [1.97, 1.97, 1.97, 1.97, 2.34, 2.36, 2.38, 2.39]}, "guest_off_its_site_Å": 0.01, "largest_move_of_a_host_atom_Å": 0.4, "the_cell's_moment_μB": 2, "moment_on_the_guest_μB": 1.07, "highest_filled_orbital": {"eV": 0.04, "percent_on_the_guest": 10}, "lowest_empty_orbital": {"eV": 0.6, "percent_on_the_guest": 55}}, "0": {"is_settled": false, "nearest_atoms_Å": {"F": [2.0, 2.0, 2.01, 2.01, 2.48, 2.55, 2.55, 2.6]}, "guest_off_its_site_Å": 0.02, "largest_move_of_a_host_atom_Å": 0.39, "the_cell's_moment_μB": 1, "moment_on_the_guest_μB": 0.79, "highest_filled_orbital": {"eV": 1.61, "percent_on_the_guest": 84}, "lowest_empty_orbital": {"eV": 3.15, "percent_on_the_guest": 81}}, "-1": {"is_settled": false, "no_atom_moved_in_this_functional": true, "nearest_atoms_Å": {"F": [2.4, 2.42, 2.42, 2.43, 2.43, 2.43, 2.44, 2.46]}, "guest_off_its_site_Å": 0.02, "largest_move_of_a_host_atom_Å": 0.08, "the_cell's_moment_μB": 0, "highest_filled_orbital": {"eV": 5.15, "percent_on_the_guest": 97}, "lowest_empty_orbital": {"eV": 7.95, "percent_on_the_guest": 52}}, "-3": {"is_settled": false, "nearest_atoms_Å": {"F": [2.63, 2.67, 2.71, 3.06, 3.09, 3.11, 3.22], "Ca": [2.88, 2.89, 2.89]}, "guest_off_its_site_Å": 1.17, "largest_move_of_a_host_atom_Å": 2.03, "the_cell's_moment_μB": 0, "highest_filled_orbital": {"eV": 5.02, "percent_on_the_guest": 67}, "lowest_empty_orbital": {"eV": 8.4, "percent_on_the_guest": 21}}}}, "HSE06": {"moments_and_shares": "Hirshfeld's and Voronoi's, in our DFT code", "nearest_atoms_of_the_replaced_atom_Å": {"F": [2.35, 2.35, 2.35, 2.35, 2.35, 2.35, 2.35, 2.35]}, "by_charge": {"+3": {"is_settled": false, "nearest_atoms_Å": {"F": [1.85, 1.86, 1.89, 1.89, 1.9, 1.9, 2.93, 2.95]}, "guest_off_its_site_Å": 0.46, "largest_move_of_a_host_atom_Å": 1.33, "the_cell's_moment_μB": 4, "moment_on_the_guest_μB": 1.3, "highest_filled_orbital": {"eV": -0.18, "percent_on_the_guest": 0}, "lowest_empty_orbital": {"eV": 3.2, "percent_on_the_guest": 5}}, "+1": {"is_settled": false, "nearest_atoms_Å": {"F": [1.93, 1.93, 1.94, 1.94, 1.94, 1.96, 2.87, 2.96]}, "guest_off_its_site_Å": 0.01, "largest_move_of_a_host_atom_Å": 0.6, "the_cell's_moment_μB": 2, "moment_on_the_guest_μB": 1.26, "highest_filled_orbital": {"eV": 0.2, "percent_on_the_guest": 0}, "lowest_empty_orbital": {"eV": 3.46, "percent_on_the_guest": 63}}, "0": {"is_settled": false, "nearest_atoms_Å": {"F": [2.01, 2.01, 2.02, 2.02, 2.49, 2.55, 2.55, 2.59]}, "guest_off_its_site_Å": 0.01, "largest_move_of_a_host_atom_Å": 0.38, "the_cell's_moment_μB": 1, "moment_on_the_guest_μB": 0.84, "highest_filled_orbital": {"eV": 0.69, "percent_on_the_guest": 55}, "lowest_empty_orbital": {"eV": 5.78, "percent_on_the_guest": 82}}, "-1": {"is_settled": false, "no_atom_moved_in_this_functional": true, "nearest_atoms_Å": {"F": [2.4, 2.42, 2.42, 2.43, 2.43, 2.43, 2.44, 2.46]}, "guest_off_its_site_Å": 0.02, "largest_move_of_a_host_atom_Å": 0.08, "the_cell's_moment_μB": 0, "highest_filled_orbital": {"eV": 4.55, "percent_on_the_guest": 93}, "lowest_empty_orbital": {"eV": 9.53, "percent_on_the_guest": 26}}, "-3": {"is_settled": false, "nearest_atoms_Å": {"F": [2.65, 2.69, 2.72, 3.07, 3.1, 3.11, 3.23], "Ca": [2.91, 2.92, 2.92]}, "guest_off_its_site_Å": 1.15, "largest_move_of_a_host_atom_Å": 2.03, "the_cell's_moment_μB": 0, "highest_filled_orbital": {"eV": 5.86, "percent_on_the_guest": 55}, "lowest_empty_orbital": {"eV": 9.8, "percent_on_the_guest": 22}}}}, "DD-RSH-CAM": {"moments_and_shares": "Hirshfeld's and Voronoi's, in our DFT code", "nearest_atoms_of_the_replaced_atom_Å": {"F": [2.35, 2.35, 2.35, 2.35, 2.35, 2.35, 2.35, 2.35]}, "by_charge": {"+3": {"is_settled": false, "nearest_atoms_Å": {"F": [1.83, 1.84, 1.84, 1.85, 1.86, 1.86, 2.94, 2.95]}, "largest_move_of_a_host_atom_Å": 1.38, "the_cell's_moment_μB": 4, "moment_on_the_guest_μB": 1.6, "highest_filled_orbital": {"eV": -0.09, "percent_on_the_guest": 0}, "lowest_empty_orbital": {"eV": 8.69, "percent_on_the_guest": 0}}, "+2": {"is_settled": false, "nearest_atoms_Å": {"F": [1.84, 1.84, 1.84, 1.86, 1.87, 1.88, 3.0, 3.27]}, "guest_off_its_site_Å": 0.54, "largest_move_of_a_host_atom_Å": 1.37, "the_cell's_moment_μB": 3, "moment_on_the_guest_μB": 1.6, "highest_filled_orbital": {"eV": 0.28, "percent_on_the_guest": 0}, "lowest_empty_orbital": {"eV": 8.99, "percent_on_the_guest": 1}}, "+1": {"is_settled": false, "nearest_atoms_Å": {"F": [1.87, 1.88, 1.88, 1.88, 1.88, 1.89, 3.0, 3.05]}, "guest_off_its_site_Å": 0.0, "largest_move_of_a_host_atom_Å": 0.7, "the_cell's_moment_μB": 2, "moment_on_the_guest_μB": 1.6, "highest_filled_orbital": {"eV": 0.2, "percent_on_the_guest": 0}, "lowest_empty_orbital": {"eV": 10.2, "percent_on_the_guest": 77}}, "0": {"is_settled": false, "nearest_atoms_Å": {"F": [2.0, 2.0, 2.01, 2.02, 2.49, 2.54, 2.55, 2.59]}, "guest_off_its_site_Å": 0.01, "largest_move_of_a_host_atom_Å": 0.38, "the_cell's_moment_μB": 1, "moment_on_the_guest_μB": 0.93, "highest_filled_orbital": {"eV": 0.18, "percent_on_the_guest": 18}, "lowest_empty_orbital": {"eV": 13.6, "percent_on_the_guest": 11}}, "-1": {"is_settled": false, "nearest_atoms_Å": {"F": [2.42, 2.44, 2.45, 2.45, 2.45, 2.46, 2.47, 2.48]}, "guest_off_its_site_Å": 0.02, "largest_move_of_a_host_atom_Å": 0.1, "the_cell's_moment_μB": 0, "highest_filled_orbital": {"eV": 3.65, "percent_on_the_guest": 92}, "lowest_empty_orbital": {"eV": 13.53, "percent_on_the_guest": 21}}, "-3": {"is_settled": false, "nearest_atoms_Å": {"F": [2.71, 2.75, 2.78, 3.05, 3.07, 3.1, 3.32], "Ca": [3.01, 3.01, 3.02]}, "guest_off_its_site_Å": 1.04, "largest_move_of_a_host_atom_Å": 2.0, "the_cell's_moment_μB": 0, "highest_filled_orbital": {"eV": 7.9, "percent_on_the_guest": 55}, "lowest_empty_orbital": {"eV": 13.74, "percent_on_the_guest": 22}}, "-4": {"is_settled": false, "nearest_atoms_Å": {"Ca": [2.85, 3.3, 3.3, 3.32, 3.37], "F": [2.95, 2.99, 3.0, 3.03, 3.43, 3.51, 3.51]}, "guest_off_its_site_Å": 1.07, "largest_move_of_a_host_atom_Å": 1.97, "the_cell's_moment_μB": 1, "moment_on_the_guest_μB": 0.22, "highest_filled_orbital": {"eV": 9.78, "percent_on_the_guest": 30}, "lowest_empty_orbital": {"eV": 13.33, "percent_on_the_guest": 24}}}}}, "structure": {"host": {"relaxed_in": "r²SCAN", "relaxed_by": "our DFT code", "cell": {"a": 5.438}, "sites": [["Ca", "4a", 0, 0, 0], ["F", "8c", 0.25, 0.25, 0.25]], "starting_structure": "a measured one from the Crystallography Open Database"}, "defect_in_r²SCAN": {"supercell_vectors_Å": [[-2.719, 5.438, 8.157], [8.157, 5.438, 2.719], [-8.157, 5.438, -2.719]], "the_16_nearest_atoms_from_the_guest_by_charge_Å": {"+3, not settled": [["F", -1.17, -1.3, 0.66], ["F", 1.21, -0.77, 1.21], ["F", -1.25, 0.23, -1.39], ["F", 1.24, 1.43, -0.1], ["F", -0.94, 1.23, 1.12], ["F", 0.93, -1.07, -1.28], ["F", 1.3, 1.67, -2.09], ["F", -1.31, 2.2, -1.59], ["Ca", 0.04, -2.48, 2.45], ["Ca", 2.7, -2.43, -0.31], ["Ca", -2.79, 0.36, 2.42], ["Ca", 2.76, 0.27, 2.57], ["Ca", -2.87, -2.55, -0.24], ["Ca", 0.0, -2.47, -3.04], ["F", -1.36, -1.0, 3.57], ["Ca", -0.03, 3.1, 2.46]], "+2, not settled": [["F", -1.12, -1.18, 0.98], ["F", -0.98, 1.3, 1.05], ["F", 1.29, -0.67, 1.28], ["F", 1.2, -0.92, -1.23], ["F", -1.24, -0.62, -1.39], ["F", 1.27, 1.52, 0.02], ["F", -1.32, 1.96, -1.67], ["F", 1.47, 1.81, -1.91], ["Ca", 0.12, -2.39, 2.58], ["Ca", -2.72, -2.38, -0.23], ["Ca", 2.82, -2.36, -0.24], ["Ca", -2.67, 0.41, 2.52], ["Ca", 0.06, -2.32, -2.92], ["Ca", 2.9, 0.34, 2.6], ["Ca", -2.6, 0.52, -2.96], ["Ca", 0.06, 3.18, 2.54]], "+1, not settled": [["F", 1.11, -1.08, 1.22], ["F", -1.11, 1.08, -1.22], ["F", 1.1, -1.09, -1.22], ["F", -1.1, 1.1, 1.22], ["F", -1.37, -1.39, 1.29], ["F", 1.38, 1.4, -1.31], ["F", 1.39, 1.42, 1.31], ["F", -1.39, -1.42, -1.33], ["Ca", -0.02, -2.71, 2.7], ["Ca", 0.03, 2.71, -2.71], ["Ca", 2.72, 0.05, 2.71], ["Ca", -2.72, 2.71, 0.01], ["Ca", -2.72, -0.04, 2.71], ["Ca", 2.72, -2.71, -0.02], ["Ca", -2.71, -0.04, -2.73], ["Ca", 2.72, 0.05, -2.72]], "0, not settled": [["F", 1.12, -1.08, 1.26], ["F", -1.1, 1.1, 1.26], ["F", 1.11, -1.12, -1.25], ["F", -1.14, 1.1, -1.25], ["F", 1.46, 1.47, -1.36], ["F", -1.48, -1.5, 1.42], ["F", -1.49, -1.52, -1.41], ["F", 1.51, 1.53, 1.47], ["Ca", -2.68, 2.66, 0.02], ["Ca", 2.67, -2.66, 0.01], ["Ca", 0.03, 2.69, -2.68], ["Ca", 2.69, 0.05, -2.69], ["Ca", -2.71, -0.04, -2.69], ["Ca", -0.03, -2.7, 2.71], ["Ca", -2.7, -0.05, 2.72], ["Ca", 2.7, 0.04, 2.72]], "-1, not settled": [["F", 1.38, 1.38, 1.39], ["F", 1.39, -1.41, 1.39], ["F", 1.39, 1.39, -1.42], ["F", -1.42, 1.38, 1.39], ["F", 1.39, -1.41, -1.41], ["F", -1.42, 1.38, -1.41], ["F", -1.42, -1.41, 1.4], ["F", -1.42, -1.41, -1.42], ["Ca", 2.68, 2.67, -0.01], ["Ca", -0.02, 2.67, 2.68], ["Ca", 2.69, -0.01, 2.68], ["Ca", 2.68, -2.7, -0.01], ["Ca", -0.01, 2.67, -2.7], ["Ca", -0.02, -2.7, 2.68], ["Ca", -2.71, 2.67, -0.02], ["Ca", 2.67, -0.01, -2.71]], "-3, not settled": [["F", 0.95, -2.27, 0.93], ["F", 0.95, 0.95, -2.31], ["F", -2.34, 1.0, 0.95], ["Ca", -0.55, 1.99, 2.01], ["Ca", 2.03, -0.53, 1.99], ["Ca", 2.0, 2.02, -0.53], ["F", -2.12, -2.08, 0.75], ["F", 0.8, -2.08, -2.13], ["F", -2.12, 0.8, -2.13], ["F", 1.86, 1.85, 1.86], ["F", 0.57, 3.53, 0.63], ["F", 0.64, 0.61, 3.58], ["F", 3.59, 0.66, 0.58], ["F", -2.12, -2.13, -2.17], ["Ca", -0.68, -3.34, 2.01], ["Ca", -3.34, -0.65, 2.03]]}}}, "notes": {"on all the methods": ["Charges from +3 to −4 were calculated, in a supercell of 60 atoms whose images lie 10.2 Å apart. There, at one mean-value k-point, away from Γ, VASP relaxed 37 defect structures with PBEsol, and then, with r²SCAN, the best at each charge that the defect held. A relaxation stops, often at its first step in the second functional, once it is predicted to gain under 4 meV more in the first or 8 meV in the second (16 after its first step), and that gain is counted. One that runs out of steps may have up to 50 meV left. The size correction (after Kumagai and Oba) uses a static permittivity of 7.2.", "Only the nearest neighbours are listed, so longer bonds may be left out.", "Every value leaves out spin–orbit coupling, which in r²SCAN hardly changes the host's gap.", "The host was relaxed with its symmetry kept. On a coarser k-mesh that both codes took, VASP's gap with the supercell's PAW files differs from our DFT code's in HSE06 by −0.006 eV (−0.1%), and in DD-RSH-CAM by −0.030 eV (−0.2%).", "DD-RSH-CAM's share of exact exchange comes from the electronic permittivity in r²SCAN, and wasn't made self-consistent. Fitted to the screening in the random-phase approximation on r²SCAN's bands, its inverse range is 1.51 Å⁻¹.", "The search can miss a lower structure. In the quickest 59 settled defects of a random sample, twelve further random starting structures at each charge that they held lowered the least energy at some Fermi level by over 0.1 eV in 8, in r²SCAN's first supercell, and by up to 1.3 eV (26% of that gap). This record's search had no such random structures.", "To scale any error here, 0.1 eV is 1.1% of this crystal's gap in HSE06. The tests and other runs of ours that the methods' notes cite mostly used earlier builds of the programs."], "on r²SCAN": ["The band edges are HSE06's, by our DFT code, 9.4 eV apart, with the top placed by VASP. Aligned by the mean electrostatic potential, HSE06's valence-band top lies 1.04 eV below r²SCAN's, and its conduction-band bottom 0.37 eV above r²SCAN's, whose gap is 8.04 eV with the supercell's settings. Unless it is said below, a deep level stays put while those edges move, so its depth changes by that edge's shift.", "The defect's levels aren't settled, since at a charge of +1 a run didn't finish or didn't settle.", "The study goes on without counting those runs of the defect, so none of the numbers below is settled. As the Fermi level rises through the gap, the defect's charge goes from +3 to +2, then +1, then 0, then −1, then −3. (+3/+2) lies 0.47 eV above the valence-band top and 8.98 eV below the conduction-band bottom. (+2/+1) lies 0.66 eV above the valence-band top and 8.78 eV below the conduction-band bottom. (+1/0) lies 1.76 eV above the valence-band top and 7.68 eV below the conduction-band bottom. (0/−1) lies 5.17 eV above the valence-band top and 4.27 eV below the conduction-band bottom. (−1/−3) lies 8.41 eV above the valence-band top and 1.04 eV below the conduction-band bottom. It takes more than one electron at once (negative U), and there the charge −2 lies 0.82 eV higher.", "At a charge of −1, it has 8 F at 2.40 to 2.46 Å, where Ca had 8 F at 2.35 Å. At a charge of 0, with one unpaired electron and 79% of the atoms' spin on one Cu, it has 7 F at 2.00 to 2.55 Å, where Ca had 8 F at 2.35 Å (of which 1 F is now 2.60 Å away). At a charge of +1, with two unpaired electrons and 55% of the atoms' spin on one Cu, it has 8 F at 1.97 to 2.39 Å, where Ca had 8 F at 2.35 Å. At a charge of −3, it has 6 F at 2.63 to 3.11 Å and 3 Ca at 2.89 Å, where Ca had 8 F at 2.35 Å (of which 2 F are now 3.22 to 3.70 Å away), and lies 1.2 Å off the site, and one F atom has moved 2.0 Å away from the defect's site. At a charge of +2, with three unpaired electrons and 56% of the atoms' spin on one Cu and one F, it has 6 F at 1.91 to 1.98 Å, where Ca had 8 F at 2.35 Å (of which 2 F are now 2.89 to 3.01 Å away), and lies 0.5 Å off the site, and one F atom has moved 1.2 Å towards the defect's site.", "Where the energy is below zero, the defect would form until it had moved the Fermi level.", "At a charge of −1 the defect can capture a hole from the valence-band top, which frees 5.17 eV. Its luminescence isn't settled, since its levels aren't, so these numbers are only for information. The atoms then move, by 4.6 amu^½ Å in mass-weighted distance, and give 2.05 eV to phonons, so the emission peaks at 3.12 eV. Of that relaxation, 0.67 eV is the correction for the cell's size, mostly for the ions' polarisation beyond it. The motion and its forces are only those within the cell. By the forces that set off that motion, the phonons' mean energy is 36 meV, and so the Huang–Rhys factor is 57. That makes the band 0.64 eV wide at half its height in the cold, and 0.82 eV at 300 K. The two states' parabolas cross 1.2 eV up, which is the classical barrier to capture without light. Any error in HSE06's gap passes into these energies.", "At a charge of +1 at least one starting structure didn't settle, or moved atoms too far out for this cell, and is left out. Where Cu has a partly filled d or f shell, its levels are less sure, since r²SCAN misplaces such a shell. The search stops at a charge of −4, though the defect may have room for more electrons. So a level may be missing, and the formation energy too high where the Fermi level is high. Runs beyond it were made, but some didn't settle or moved atoms too far out for this cell.", "The chemical potentials rest on energies at 0 K in r²SCAN, by our DFT code, of the elements, the host and any competing phases, each relaxed within its symmetry and searched for lower magnetic states in small cells. Those phases were picked from lists of known and predicted crystals by earlier calculations and learned potentials' estimates, so one may have been missed. Unmeasured cells that seem to be only the host with a little of the guest weren't counted.", "The formation energy depends only on the difference between the two chemical potentials, and other pairs may give the same."], "on HSE06": ["The defect's levels aren't settled, since at a charge of +1 a run didn't finish or didn't settle. The study goes on without counting those runs of the defect, so none of the numbers below is settled.", "Our DFT code then relaxed the perfect cell and ten of the defect's structures in HSE06, on the same lattice. The perfect cell's atoms hardly moved. The valence-band top is the perfect cell's highest level, moved by HSE06's step from its k-point to the true top, and the gap of 9.4 eV is HSE06's by our DFT code.", "At each structure's end our DFT code searched for a lower electronic state, with the net spin free. The atoms were held in that search, so it can miss a state that is lower only once they have moved. For the states that count it found none more than 0.03 eV lower.", "At a charge of +2 the defect was also relaxed from the structure and spin that it has in DD-RSH-CAM, which gave the state that counts, whose gain on relaxing is from there.", "As the Fermi level rises through the gap, the defect's charge goes from +3 to +1, then 0, then −1, then −3. (+3/+1) lies 0.37 eV above the valence-band top and 9.08 eV below the conduction-band bottom. It takes more than one electron at once, but there the charge +2 lies 0.01 eV higher, so near that a negative U isn't shown. (+1/0) lies 1.63 eV above the valence-band top and 7.81 eV below the conduction-band bottom. (0/−1) lies 5.25 eV above the valence-band top and 4.20 eV below the conduction-band bottom. (−1/−3) lies 8.60 eV above the valence-band top and 0.85 eV below the conduction-band bottom. It takes more than one electron at once (negative U), and there the charge −2 lies 0.60 eV higher.", "Counting from the valence-band top, the study from r²SCAN's energies, in the same gap, has (+3/+2) at 0.47 eV; (+2/+1) at 0.66 eV; (+1/0) at 1.76 eV; (0/−1) at 5.17 eV; (−1/−3) at 8.41 eV.", "At a charge of −1, it has 8 F at 2.40 to 2.46 Å, where Ca had 8 F at 2.35 Å. At a charge of 0, with one unpaired electron and 84% of the atoms' spin on one Cu, it has 7 F at 2.01 to 2.55 Å, where Ca had 8 F at 2.35 Å (of which 1 F is now 2.59 Å away). At a charge of +1, with two unpaired electrons and 63% of the atoms' spin on one Cu, it has 6 F at 1.93 to 1.96 Å, where Ca had 8 F at 2.35 Å (of which 2 F are now 2.87 to 2.96 Å away). At a charge of −3, it has 7 F at 2.65 to 3.23 Å and 3 Ca at 2.92 Å, where Ca had 8 F at 2.35 Å (of which 1 F is now 3.70 Å away), and lies 1.1 Å off the site, and one F atom has moved 2.0 Å away from the defect's site. At a charge of +3, with four unpaired electrons and 61% of the atoms' spin on one Cu and two F, it has 6 F at 1.85 to 1.90 Å, where Ca had 8 F at 2.35 Å (of which 2 F are now 2.94 Å away), and lies 0.5 Å off the site, and 2 F atoms have moved 1.2 to 1.3 Å off their sites.", "The defect's own relaxation in HSE06 gained 0.09 eV at +3, 0.16 eV at +2, 0.59 eV at +1, 0.01 eV at 0, 0.00 eV at −1, 0.02 eV at −2, 0.01 eV at −3 and 0.02 eV at −4.", "At a charge of −1 the defect can capture a hole from the valence-band top, which frees 5.25 eV. Its luminescence isn't settled, since its levels aren't, so these numbers are only for information. The atoms then move, by 4.6 amu^½ Å in mass-weighted distance, and give 2.15 eV to phonons, so the emission peaks at 3.09 eV. Of that relaxation, 0.70 eV is the correction for the cell's size, mostly for the ions' polarisation beyond it. The motion and its forces are only those within the cell. By the forces that set off that motion, the phonons' mean energy is 37 meV, and so the Huang–Rhys factor is 58. That makes the band 0.67 eV wide at half its height in the cold, and 0.85 eV at 300 K. The two states' parabolas cross 1.1 eV up, which is the classical barrier to capture without light. Any error in HSE06's gap passes into these energies.", "At a charge of +1 at least one starting structure didn't settle, or moved atoms too far out for this cell, and is left out. Where Cu has a partly filled d or f shell, its levels are less sure, since its starting structures and spins come from semilocal functionals, and a hybrid too can misplace such a shell. The search stops at a charge of −4, though the defect may have room for more electrons. So a level may be missing where the Fermi level is high. Runs beyond it were made, but some didn't settle or moved atoms too far out for this cell."], "on DD-RSH-CAM": ["The defect's levels aren't settled, since at a charge of +1 a run didn't finish or didn't settle. The study goes on without counting those runs of the defect, so none of the numbers below is settled.", "Our DFT code then relaxed the perfect cell and ten of the defect's structures in DD-RSH-CAM, on the same lattice. The perfect cell's atoms hardly moved. The valence-band top is the perfect cell's highest level, moved by DD-RSH-CAM's step from its k-point to the true top, and the gap of 13.3 eV is DD-RSH-CAM's by our DFT code. DD-RSH-CAM's share of exact exchange falls from 100% at short range to 46% at long range, which is the inverse of the crystal's electronic permittivity, and is half way between at 0.3 Å.", "At each structure's end our DFT code searched for a lower electronic state, with the net spin free. The atoms were held in that search, so it can miss a state that is lower only once they have moved. For the states that count it found none more than 0.03 eV lower.", "At a charge of +2 the defect was also relaxed from the structure and spin that it has in HSE06, which gave no clearly lower state that it holds tightly.", "Counting from the valence-band top, the study from r²SCAN's energies, in HSE06's gap of 9.4 eV, has (+3/+2) at 0.47 eV; (+2/+1) at 0.66 eV; (+1/0) at 1.76 eV; (0/−1) at 5.17 eV; (−1/−3) at 8.41 eV. That puts (+3/+2) 8.98 eV, (+2/+1) 8.78 eV, (+1/0) 7.68 eV, (0/−1) 4.27 eV and (−1/−3) 1.04 eV below HSE06's conduction-band bottom.", "At a charge of −1, it has 8 F at 2.42 to 2.48 Å, where Ca had 8 F at 2.35 Å. At a charge of 0, with one unpaired electron and 92% of the atoms' spin on one Cu, it has 7 F at 2.00 to 2.55 Å, where Ca had 8 F at 2.35 Å (of which 1 F is now 2.59 Å away). At a charge of +1, with two unpaired electrons and 80% of the atoms' spin on one Cu, it has 6 F at 1.88 Å, where Ca had 8 F at 2.35 Å (of which 2 F are now 3.00 to 3.05 Å away). At a charge of −3, it has 6 F at 2.71 to 3.10 Å and 3 Ca at 3.02 Å, where Ca had 8 F at 2.35 Å (of which 2 F are now 3.32 to 3.63 Å away), and lies 1.0 Å off the site, and one F atom has moved 2.0 Å away from the defect's site. At a charge of +2, with three unpaired electrons and 78% of the atoms' spin on one Cu and one F, it has 6 F at 1.84 to 1.88 Å, where Ca had 8 F at 2.35 Å (of which 2 F are now 3.00 to 3.27 Å away), and lies 0.5 Å off the site, and one F atom has moved 1.4 Å towards the defect's site.", "The defect's own relaxation in DD-RSH-CAM gained 0.32 eV at +3, 0.49 eV at +2, 1.15 eV at +1, 0.01 eV at 0, 0.01 eV at −1, 0.07 eV at −2, 0.11 eV at −3 and 0.13 eV at −4.", "At a charge of −1 the defect can capture a hole from the valence-band top, which frees 9.04 eV. Its luminescence isn't settled, since its levels aren't, so these numbers are only for information. The atoms then move, by 4.7 amu^½ Å in mass-weighted distance, and give 2.45 eV to phonons, so the emission peaks at 6.59 eV. Of that relaxation, 0.73 eV is the correction for the cell's size, mostly for the ions' polarisation beyond it. The motion and its forces are only those within the cell. By the forces that set off that motion, the phonons' mean energy is 38 meV, and so the Huang–Rhys factor is 64. That makes the band 0.72 eV wide at half its height in the cold, and 0.91 eV at 300 K. The two states' parabolas cross 4.4 eV up, which is the classical barrier to capture without light. Any error in DD-RSH-CAM's gap passes into these energies.", "At a charge of +1 at least one starting structure didn't settle, or moved atoms too far out for this cell, and is left out. Where Cu has a partly filled d or f shell, its levels are less sure, since its starting structures and spins come from semilocal functionals, and a hybrid too can misplace such a shell. That near the conduction-band bottom, and at so high a charge, (−3/−4) may not lie in the gap at all, given the error of the correction for the cell's size. The search stops at a charge of −4, though the defect may have room for more electrons. So a level may be missing where the Fermi level is high. Runs beyond it were made, but some didn't settle or moved atoms too far out for this cell.", "No charge more positive than +3 was calculated, though it may reach one, so a level may be missing, and the formation energy too high."]}, "run_times": ["HSE06 single point, with a search for lower states, in our DFT code, 2 runs (60 atoms): 194 to 2,520 s each on 8 vCPUs (AMD EPYC, Intel Xeon).", "HSE06 relaxation, with a search for lower states, in our DFT code, 12 runs (60 atoms): 82 to 2,464 s each on 8 vCPUs (AMD EPYC, Intel Xeon).", "HSE06 band edges of the host in our DFT code (3 atoms): 7 s on 16 vCPUs (AMD EPYC).", "DD-RSH-CAM single point, with a search for lower states, in our DFT code, 2 runs (60 atoms): 270 to 13,831 s each on 8 vCPUs (AMD EPYC, Intel Xeon).", "DD-RSH-CAM relaxation, with a search for lower states, in our DFT code, 12 runs (60 atoms): 139 to 9,277 s each on 8 vCPUs (AMD EPYC, Intel Xeon).", "DD-RSH-CAM band edges of the host in our DFT code (3 atoms): 8 s on 16 vCPUs (AMD EPYC)."]}